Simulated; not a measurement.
{"formula": "ScBO3", "space_group": "R-3c", "property": "point defect", "of": {"defect": "interstitial H"}, "method": {"name": "r²SCAN supercell at one k-point, searched from several starting structures in PBEsol, corrected for its size, and set against HSE06's band edges", "program": "VASP 6.6.1, with our DFT code for the band edges and the permittivity, and pydefect 0.10.1 for the correction", "known_error": "Hydrogen's levels were 0.07 eV from measured ones on average in eight semiconductors, though in wide gaps it came out deep where a shallow state is also seen; formation energies were 0.5 eV off for Schottky and Frenkel pairs, nearly all in halides, and a like calculation of neutral oxygen vacancies was 0.8 eV off."}, "notes": ["Charges from +1 to −1 were calculated, in a supercell of 80 atoms whose images lie 9.5 Å apart. There, at one mean-value k-point, away from Γ, VASP relaxed eight defect structures with PBEsol, and then, with r²SCAN, the best at each charge that the defect held. A relaxation stops, often at its first step in the second functional, once it is predicted to gain under 4 meV more in the first or 8 meV in the second, and that gain is counted. One that runs out of steps may have up to 50 meV left. The size correction (after Kumagai and Oba) uses a static permittivity of 12.6 to 13.4 by axis.", "Only its likeliest places were calculated, so a lower one may have been missed. Only the nearest neighbours are listed, so longer bonds may be left out. HSE06 often makes so wide a gap too narrow, by a few tenths of an eV or, in the widest, by over 2 eV, so levels may lie further from one edge or both than is given, and one just inside the true gap may be missed. The edges' error also passes into the formation energies of charged states, and of those with a shallow or localised carrier.", "The remaining notes are on the crystal's structure and ground state.", "The gap in r²SCAN is typically 20 to 30% too narrow, by our tests."], "caution": "Some of these results are doubtful; see the notes after them.", "structure": {"cell": {"a": 4.763, "c": 15.302}, "sites": [["Sc", "6b", 0, 0, 0], ["B", "6a", 0, 0, 0.25], ["O", "18e", 0.2893, 0, 0.25]], "relaxed_in": "r²SCAN", "starting_structure": "a measured one from the Crystallography Open Database"}, "values": {"host_band_gap_eV": 6.3, "stable_charges": [1, -1], "transition_levels": [{"charges": "+1/-1", "above_valence_band_eV": 4.25, "below_conduction_band_eV": 2.04}], "formation_energy_with_fermi_level_at_valence_band_top_eV": {"+1": -1.89, "-1": 6.62}, "formation_energy_with_fermi_level_in_mid_gap_eV": 1.26, "growth_for_these_energies": {"favours_the_defect": "most", "chemical_potentials_from_elements_at_0_K_eV": {"H": -0.71}, "in_equilibrium_with": ["H₂ gas at 1000 K and 1 bar"]}}, "ground_state": {"method": "r²SCAN", "program": "our DFT code", "energy_above_hull_meV_per_atom": 0, "magnetic_order": "none"}, "notes_on_the_results": {"notes": ["Aligned by the mean electrostatic potential, HSE06's valence-band top lies 0.82 eV below r²SCAN's, and its conduction-band bottom 0.64 eV above r²SCAN's, whose gap is 4.84 eV with the supercell's settings. Unless it is said below, a deep level stays put while those edges move, so its depth changes by that edge's shift.", "The level (+1/−1) takes more than one electron at once (negative U), and there the charge 0 lies 1.11 eV higher with its electron self-trapped (and its self-interaction taken out).", "At a charge of +1, it has 1 O at 1.05 Å. At a charge of −1, it has 1 B at 1.20 Å.", "These further numbers aren't settled. The distortion that traps the electron costs 1.01 eV, so that its light would peak at 4.36 eV.", "With the Fermi level at the valence-band top, the formation energy is 3.48 eV at a charge of 0. By these runs that charge is never stable.", "H₂ is taken as no richer than at 1000 K and 1 bar, and all else is at 0 K. Steam and hydrogen's other gaseous compounds are counted only as solids at 0 K, so in a crystal that hydrogen reduces easily the true formation energy is higher. With the Fermi level less than 1.89 eV above the valence-band top its energy is below zero, so it would form until it had pushed the Fermi level back."]}, "run_times": {"this_property": ["Our DFT code, r²SCAN single point (10 atoms, 108 k-points): 5 s on 4 vCPUs (AMD EPYC).", "Our DFT code, HSE06 single point with band energies (10 atoms, 4×4×4 k-mesh, bands at 1 k-point): 11 s on 16 vCPUs (AMD EPYC).", "Our DFT code, r²SCAN single point with band energies (10 atoms, 196 k-points, bands at 4 k-points): 7 s on 4 vCPUs (AMD EPYC).", "Our DFT code, r²SCAN DFPT Γ-point phonons, permittivity and Born charges with their ground state (10 atoms, 108 k-points, further k-points of its own for the field's response): 11 s on 16 vCPUs (AMD EPYC).", "pydefect, finite-size charge corrections, 16 runs: 3 to 7 s each on 4 vCPUs (Intel Xeon), summing to 67 s.", "Its runs, timed or not, include those on the perfect crystal, and any on an element, but not those behind its hull of competing phases."]}}